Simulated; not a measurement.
{"formula": "Mg2WO5", "space_group": "Cmcm", "property": "elastic stiffness", "method": {"name": "r²SCAN, from the stresses under strains of about 1% with the atoms relaxed, at 0 K", "program": "dft", "known_error": "In our tests of r²SCAN on semiconductors and insulators without moments, the bulk modulus was typically 6% from the measured one (167 crystals), and the shear modulus 4%, mostly too high (57)."}, "notes": ["The constants are the independent ones, in Voigt's notation, with x along a and y in the plane of a and b.", "The first three moduli are a polycrystal's, as Hill's means of Reuss's and Voigt's bounds, and they give the sound speeds and the Debye temperature. The hydrostatic bulk modulus is a single crystal's, in the limit of zero pressure. The minimum conductivity is Cahill's estimate of what vibrations alone would carry in the same solid fully disordered, at high temperature, and isn't the crystal's.", "An elastically stable crystal can still have unstable vibrations.", "The values leave out spin–orbit coupling.", "The remaining notes are on the crystal's structure and ground state.", "The gap in r²SCAN is typically 20 to 30% too narrow, by our tests."], "structure": {"cell": {"a": 3.804, "b": 10.061, "c": 10.006}, "sites": [["Mg", "8f", 0, 0.1426, 0.0576], ["W", "4c", 0, 0.8223, 0.25], ["O", "4c", 0, 0.2838, 0.25], ["O", "8f", 0, 0.0446, 0.6243], ["O", "8f", 0, 0.2995, 0.5947]], "relaxed_in": "r²SCAN", "starting_structure": "a calculated one from the Alexandria database"}, "values": {"bulk_modulus_GPa": 133, "shear_modulus_GPa": 62.7, "young_modulus_GPa": 163, "poisson_ratio": 0.3, "elastically_stable": true, "elastic_constants_GPa": {"C11": 333, "C12": 98.5, "C13": 116, "C22": 187, "C23": 40.6, "C33": 246, "C44": 62.7, "C55": 81.2, "C66": 29.0}, "density_g_per_cm3": 5.42, "hydrostatic_bulk_modulus_GPa": 124, "bulk_modulus_bounds_GPa": [124, 142], "shear_modulus_bounds_GPa": [56.8, 68.6], "universal_anisotropy_index": 1.2, "bulk_over_shear_modulus": 2.12, "young_moduli_along_x_y_z_GPa": [243, 158, 205], "linear_compressibilities_along_x_y_z_per_TPa": [0.65, 4.35, 3.04], "longitudinal_sound_speed_km_per_s": 6.32, "transverse_sound_speed_km_per_s": 3.4, "mean_sound_speed_km_per_s": 3.8, "debye_temperature_K": 494, "minimum_lattice_thermal_conductivity_W_per_m_K": 1.4}, "measured": ["Measured on Mg2WO5 (monoclinic): density 5.6 g/cm³."], "ground_state": {"method": "r²SCAN", "program": "dft", "energy_above_hull_meV_per_atom": 74, "magnetic_order": "none"}, "run_times": {"this_property": ["r²SCAN relaxation in a fixed cell for the elastic constants, 7 runs (16 atoms, 96 k-points): from 8 s (2 steps) to 22 s (9 steps) on 16 vCPUs (AMD EPYC), summing to 1.7 min."]}}